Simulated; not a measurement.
{"formula": "CeOs4P12", "space_group": "Im-3", "property": "stiffness", "units": {"bulk modulus": "GPa", "isotropic shear modulus": "GPa", "isotropic Young's modulus": "GPa", "elastic constant C₁₁": "GPa", "elastic constant C₁₂": "GPa", "elastic constant C₁₃": "GPa", "elastic constant C₃₃": "GPa", "elastic constant C₄₄": "GPa", "elastic constant C₆₆": "GPa"}, "notes": ["The starting structure is a calculated one from the Materials Project, with 17 atoms in the primitive cell.", "Each ground state has the lowest of a few collinear magnetic orders, which needn't be the real crystal's.", "A method without structure_from relaxed the crystal itself. Its time sums all of its runs on this crystal, with any search of magnetic orders. A method with structure_from starts from that ground state, whose runs its time leaves out, and so does one with relaxed_again_from, which then relaxes the crystal by its own method. Runs on elements and free atoms, which many crystals share, are mostly left out too. Machines differ, so like runs' times can differ severalfold. K-points are counted before symmetry."], "notes_on_several_methods": [{"methods": ["r²SCAN in our DFT code, on the structure from r²SCAN", "r²SCAN+D3", "r²SCAN+D4", "r²SCAN+rVV10"], "note": "A shear can turn the partly filled f orbitals, and so soften the crystal far more here than it really does, or even make it seem unstable."}], "calculated": {"learned potentials": [{"method": "PET-OMat, Reuss's bound at 300 K, on a structure that the potential relaxed and DFT didn't", "program": "the learned potential PET-OMat", "relaxed_again_from": "r²SCAN", "calculation": "quasi-harmonic phonons in a learned potential", "values": {"bulk modulus": 165}, "details": {"bulk modulus": "and 170.9 at 0 K without vibrations"}, "vCPU_hours": 0.1, "longest_run": "The learned potential PET-OMat, relaxation, and quasi-harmonic phonons in supercells (17-atom unit cell): 82 s on 4 vCPUs (AMD EPYC)"}], "the local density approximation": [{"method": "LDA", "program": "our DFT code", "structure_from": "LDA", "calculation": "small strains", "values": {"bulk modulus": 197, "isotropic shear modulus": 128, "isotropic Young's modulus": 315, "isotropic Poisson's ratio": 0.234, "elastic constant C₁₁": 375, "elastic constant C₁₂": 108, "elastic constant C₁₃": 108, "elastic constant C₃₃": 375, "elastic constant C₄₄": 124, "elastic constant C₆₆": 124}, "vCPU_hours": 1.2, "longest_run": "Our DFT code, LDA relaxation in a fixed cell for the elastic constants (17 atoms, 10×10×10 k-mesh, 4 steps): 3.1 min on 16 vCPUs (Intel Xeon)"}], "GGAs": [{"method": "AM05", "program": "VASP 6.6.1", "structure_from": "AM05", "calculation": "small strains", "values": {"bulk modulus": 195, "isotropic shear modulus": 125, "isotropic Young's modulus": 310, "isotropic Poisson's ratio": 0.235, "elastic constant C₁₁": 368, "elastic constant C₁₂": 108, "elastic constant C₁₃": 108, "elastic constant C₃₃": 368, "elastic constant C₄₄": 122, "elastic constant C₆₆": 122}}, {"method": "BLYP", "program": "our DFT code", "structure_from": "BLYP", "calculation": "small strains", "values": {"bulk modulus": 144, "isotropic shear modulus": 110, "isotropic Young's modulus": 264, "isotropic Poisson's ratio": 0.195, "elastic constant C₁₁": 294, "elastic constant C₁₂": 69.0, "elastic constant C₁₃": 69.0, "elastic constant C₃₃": 294, "elastic constant C₄₄": 109, "elastic constant C₆₆": 109}, "vCPU_hours": 1.5, "longest_run": "Our DFT code, BLYP relaxation in a fixed cell for the elastic constants (17 atoms, 10×10×10 k-mesh, 5 steps): 3.5 min on 16 vCPUs (Intel Xeon)"}, {"method": "PBE", "program": "our DFT code", "structure_from": "PBE", "calculation": "small strains", "values": {"bulk modulus": 176, "isotropic shear modulus": 120, "isotropic Young's modulus": 293, "isotropic Poisson's ratio": 0.223, "elastic constant C₁₁": 340, "elastic constant C₁₂": 93.7, "elastic constant C₁₃": 93.7, "elastic constant C₃₃": 340, "elastic constant C₄₄": 117, "elastic constant C₆₆": 117}, "vCPU_hours": 1.7, "longest_run": "Our DFT code, PBE relaxation in a fixed cell for the elastic constants (17 atoms, 10×10×10 k-mesh, 4 steps): 4.8 min on 16 vCPUs (Intel Xeon)"}, {"method": "PBEsol", "program": "our DFT code", "structure_from": "PBEsol", "calculation": "small strains", "values": {"bulk modulus": 192, "isotropic shear modulus": 124, "isotropic Young's modulus": 307, "isotropic Poisson's ratio": 0.233, "elastic constant C₁₁": 364, "elastic constant C₁₂": 105, "elastic constant C₁₃": 105, "elastic constant C₃₃": 364, "elastic constant C₄₄": 121, "elastic constant C₆₆": 121}, "vCPU_hours": 0.72, "longest_run": "Our DFT code, PBEsol relaxation in a fixed cell for the elastic constants (17 atoms, 10×10×10 k-mesh, 4 steps): 87 s on 16 vCPUs (AMD EPYC)"}, {"method": "PBEsol, Reuss's bound at 300 K, on the crystal relaxed again in that", "program": "Our DFT code; the learned potential PET-OMat", "relaxed_again_from": "r²SCAN", "calculation": "quasi-harmonic phonons", "notes": ["Learned potentials only chose its wavevectors and screened its stability."], "values": {"bulk modulus": 186}, "details": {"bulk modulus": "and 191.4 at 0 K without vibrations"}, "vCPU_hours": 0.6, "longest_run": "Our DFT code, PBEsol single point (34 atoms, 48 k-points): 21 s on 16 vCPUs (Intel Xeon)"}, {"method": "revPBE", "program": "our DFT code", "structure_from": "revPBE", "calculation": "small strains", "values": {"bulk modulus": 170, "isotropic shear modulus": 118, "isotropic Young's modulus": 287, "isotropic Poisson's ratio": 0.219, "elastic constant C₁₁": 332, "elastic constant C₁₂": 89.8, "elastic constant C₁₃": 89.8, "elastic constant C₃₃": 332, "elastic constant C₄₄": 116, "elastic constant C₆₆": 116}, "vCPU_hours": 0.65, "longest_run": "Our DFT code, revPBE relaxation in a fixed cell for the elastic constants (17 atoms, 10×10×10 k-mesh, 4 steps): 80 s on 16 vCPUs (AMD EPYC)"}, {"method": "RPBE", "program": "our DFT code", "structure_from": "RPBE", "calculation": "small strains", "values": {"bulk modulus": 168, "isotropic shear modulus": 117, "isotropic Young's modulus": 285, "isotropic Poisson's ratio": 0.218, "elastic constant C₁₁": 329, "elastic constant C₁₂": 88.3, "elastic constant C₁₃": 88.3, "elastic constant C₃₃": 329, "elastic constant C₄₄": 115, "elastic constant C₆₆": 115}, "vCPU_hours": 1.1, "longest_run": "Our DFT code, RPBE relaxation in a fixed cell for the elastic constants (17 atoms, 10×10×10 k-mesh, 4 steps): 2.8 min on 16 vCPUs (Intel Xeon)"}], "GGAs with dispersion forces": [{"method": "BEEF-vdW", "program": "VASP 6.6.1", "structure_from": "BEEF-vdW", "calculation": "small strains", "values": {"bulk modulus": 170, "isotropic shear modulus": 119, "isotropic Young's modulus": 290, "isotropic Poisson's ratio": 0.215, "elastic constant C₁₁": 332, "elastic constant C₁₂": 88.5, "elastic constant C₁₃": 88.5, "elastic constant C₃₃": 332, "elastic constant C₄₄": 118, "elastic constant C₆₆": 118}}, {"method": "optB86b-vdW", "program": "VASP 6.6.1", "structure_from": "optB86b-vdW", "calculation": "small strains", "values": {"bulk modulus": 179, "isotropic shear modulus": 121, "isotropic Young's modulus": 297, "isotropic Poisson's ratio": 0.224, "elastic constant C₁₁": 348, "elastic constant C₁₂": 94.5, "elastic constant C₁₃": 94.5, "elastic constant C₃₃": 348, "elastic constant C₄₄": 118, "elastic constant C₆₆": 118}}, {"method": "optB88-vdW", "program": "VASP 6.6.1", "structure_from": "optB88-vdW", "calculation": "small strains", "values": {"bulk modulus": 168, "isotropic shear modulus": 118, "isotropic Young's modulus": 287, "isotropic Poisson's ratio": 0.215, "elastic constant C₁₁": 332, "elastic constant C₁₂": 86.1, "elastic constant C₁₃": 86.1, "elastic constant C₃₃": 332, "elastic constant C₄₄": 115, "elastic constant C₆₆": 115}}, {"method": "PBE+D3", "program": "our DFT code", "structure_from": "PBE+D3", "calculation": "small strains", "values": {"bulk modulus": 191, "isotropic shear modulus": 125, "isotropic Young's modulus": 307, "isotropic Poisson's ratio": 0.231, "elastic constant C₁₁": 363, "elastic constant C₁₂": 104, "elastic constant C₁₃": 104, "elastic constant C₃₃": 363, "elastic constant C₄₄": 122, "elastic constant C₆₆": 122}, "vCPU_hours": 0.72, "longest_run": "Our DFT code, PBE+D3 relaxation in a fixed cell for the elastic constants (17 atoms, 10×10×10 k-mesh, 4 steps): 90 s on 16 vCPUs (AMD EPYC)"}, {"method": "rev-vdW-DF2", "program": "VASP 6.6.1", "structure_from": "rev-vdW-DF2", "calculation": "small strains", "values": {"bulk modulus": 178, "isotropic shear modulus": 121, "isotropic Young's modulus": 296, "isotropic Poisson's ratio": 0.223, "elastic constant C₁₁": 347, "elastic constant C₁₂": 93.8, "elastic constant C₁₃": 93.8, "elastic constant C₃₃": 347, "elastic constant C₄₄": 118, "elastic constant C₆₆": 118}}, {"method": "revPBE+D3", "program": "our DFT code", "structure_from": "revPBE+D3", "calculation": "small strains", "values": {"bulk modulus": 200, "isotropic shear modulus": 128, "isotropic Young's modulus": 317, "isotropic Poisson's ratio": 0.236, "elastic constant C₁₁": 378, "elastic constant C₁₂": 111, "elastic constant C₁₃": 111, "elastic constant C₃₃": 378, "elastic constant C₄₄": 125, "elastic constant C₆₆": 125}, "vCPU_hours": 1.3, "longest_run": "Our DFT code, revPBE+D3 relaxation in a fixed cell for the elastic constants (17 atoms, 10×10×10 k-mesh, 4 steps): 3.6 min on 16 vCPUs (Intel Xeon)"}, {"method": "rVV10", "program": "VASP 6.6.1", "structure_from": "rVV10", "calculation": "small strains", "values": {"bulk modulus": 160, "isotropic shear modulus": 115, "isotropic Young's modulus": 278, "isotropic Poisson's ratio": 0.211, "elastic constant C₁₁": 318, "elastic constant C₁₂": 81.4, "elastic constant C₁₃": 81.4, "elastic constant C₃₃": 318, "elastic constant C₄₄": 113, "elastic constant C₆₆": 113}}, {"method": "vdW-DF-cx", "program": "VASP 6.6.1", "structure_from": "vdW-DF-cx", "calculation": "small strains", "values": {"bulk modulus": 186, "isotropic shear modulus": 123, "isotropic Young's modulus": 302, "isotropic Poisson's ratio": 0.229, "elastic constant C₁₁": 358, "elastic constant C₁₂": 100, "elastic constant C₁₃": 100, "elastic constant C₃₃": 358, "elastic constant C₄₄": 119, "elastic constant C₆₆": 119}}, {"method": "vdW-DF2", "program": "VASP 6.6.1", "structure_from": "vdW-DF2", "calculation": "small strains", "magnetic_order_of_its_ground_state": "ferrimagnetic, undecided", "values": {"bulk modulus": 131, "isotropic shear modulus": 104, "isotropic Young's modulus": 246, "isotropic Poisson's ratio": 0.185, "elastic constant C₁₁": 273, "elastic constant C₁₂": 59.5, "elastic constant C₁₃": 59.5, "elastic constant C₃₃": 273, "elastic constant C₄₄": 102, "elastic constant C₆₆": 102}}, {"method": "vdW-DF3-opt2", "program": "VASP 6.6.1", "structure_from": "vdW-DF3-opt2", "calculation": "small strains", "values": {"bulk modulus": 179, "isotropic shear modulus": 121, "isotropic Young's modulus": 297, "isotropic Poisson's ratio": 0.224, "elastic constant C₁₁": 349, "elastic constant C₁₂": 94.8, "elastic constant C₁₃": 94.8, "elastic constant C₃₃": 349, "elastic constant C₄₄": 118, "elastic constant C₆₆": 118}}], "meta-GGAs": [{"method": "LAK", "program": "VASP 6.6.1", "structure_from": "LAK", "calculation": "small strains", "magnetic_order_of_its_ground_state": "antiferromagnetic", "values": {"bulk modulus": 178, "isotropic shear modulus": 130, "isotropic Young's modulus": 313, "isotropic Poisson's ratio": 0.208, "elastic constant C₁₁": 348, "elastic constant C₁₂": 93.5, "elastic constant C₁₃": 93.5, "elastic constant C₃₃": 348, "elastic constant C₄₄": 131, "elastic constant C₆₆": 131}}, {"method": "OFR2", "program": "VASP 6.6.1", "structure_from": "OFR2", "calculation": "small strains", "values": {"bulk modulus": 185, "isotropic shear modulus": 126, "isotropic Young's modulus": 307, "isotropic Poisson's ratio": 0.223, "elastic constant C₁₁": 360, "elastic constant C₁₂": 97.3, "elastic constant C₁₃": 97.3, "elastic constant C₃₃": 360, "elastic constant C₄₄": 122, "elastic constant C₆₆": 122}}, {"method": "revTPSS", "program": "VASP 6.6.1", "structure_from": "revTPSS", "calculation": "small strains", "values": {"bulk modulus": 188, "isotropic shear modulus": 123, "isotropic Young's modulus": 303, "isotropic Poisson's ratio": 0.232, "elastic constant C₁₁": 360, "elastic constant C₁₂": 102, "elastic constant C₁₃": 102, "elastic constant C₃₃": 360, "elastic constant C₄₄": 119, "elastic constant C₆₆": 119}}, {"method": "r²SCAN", "program": "our DFT code", "structure_from": "r²SCAN", "calculation": "small strains", "magnetic_order_of_its_ground_state": "antiferromagnetic", "values": {"bulk modulus": 188, "isotropic shear modulus": 131, "isotropic Young's modulus": 319, "isotropic Poisson's ratio": 0.217, "elastic constant C₁₁": 367, "elastic constant C₁₂": 98.9, "elastic constant C₁₃": 98.9, "elastic constant C₃₃": 367, "elastic constant C₄₄": 129, "elastic constant C₆₆": 129}, "vCPU_hours": 21, "longest_run": "Our DFT code, r²SCAN relaxation in a fixed cell for the elastic constants (34 atoms, 9×9×9 k-mesh, spin-polarised, 4 steps): 46 min on 16 vCPUs (AMD EPYC)"}, {"method": "r²SCAN", "program": "VASP 6.6.1", "structure_from": "r²SCAN", "calculation": "small strains", "values": {"bulk modulus": 189, "isotropic shear modulus": 133, "isotropic Young's modulus": 323, "isotropic Poisson's ratio": 0.216, "elastic constant C₁₁": 371, "elastic constant C₁₂": 98.0, "elastic constant C₁₃": 98.0, "elastic constant C₃₃": 371, "elastic constant C₄₄": 130, "elastic constant C₆₆": 130}}, {"method": "r²SCAN+D3", "program": "our DFT code", "structure_from": "r²SCAN+D3", "calculation": "small strains", "magnetic_order_of_its_ground_state": "antiferromagnetic", "values": {"bulk modulus": 195, "isotropic shear modulus": 134, "isotropic Young's modulus": 327, "isotropic Poisson's ratio": 0.22, "elastic constant C₁₁": 378, "elastic constant C₁₂": 103, "elastic constant C₁₃": 103, "elastic constant C₃₃": 378, "elastic constant C₄₄": 132, "elastic constant C₆₆": 132}, "vCPU_hours": 19, "longest_run": "Our DFT code, r²SCAN+D3 relaxation in a fixed cell for the elastic constants (34 atoms, 9×9×9 k-mesh, spin-polarised, 4 steps): 50 min on 16 vCPUs (AMD EPYC)"}, {"method": "r²SCAN+D4", "program": "our DFT code", "structure_from": "r²SCAN+D4", "calculation": "small strains", "magnetic_order_of_its_ground_state": "antiferromagnetic", "values": {"bulk modulus": 193, "isotropic shear modulus": 133, "isotropic Young's modulus": 325, "isotropic Poisson's ratio": 0.22, "elastic constant C₁₁": 375, "elastic constant C₁₂": 102, "elastic constant C₁₃": 102, "elastic constant C₃₃": 375, "elastic constant C₄₄": 131, "elastic constant C₆₆": 131}, "vCPU_hours": 18, "longest_run": "Our DFT code, r²SCAN+D4 relaxation in a fixed cell for the elastic constants (34 atoms, 9×9×9 k-mesh, spin-polarised, 4 steps): 42 min on 16 vCPUs (Intel Xeon)"}, {"method": "r²SCAN+rVV10", "program": "our DFT code", "structure_from": "r²SCAN+rVV10", "calculation": "small strains", "magnetic_order_of_its_ground_state": "antiferromagnetic", "caution": "Some of these results are doubtful; see the notes after them.", "values": {"bulk modulus": 192, "isotropic shear modulus": 133, "isotropic Young's modulus": 323, "isotropic Poisson's ratio": 0.22, "elastic constant C₁₁": 374, "elastic constant C₁₂": 102, "elastic constant C₁₃": 102, "elastic constant C₃₃": 374, "elastic constant C₄₄": 130, "elastic constant C₆₆": 130}, "vCPU_hours": 43, "longest_run": "Our DFT code, r²SCAN+rVV10 relaxation in a fixed cell for the elastic constants (34 atoms, 9×9×9 k-mesh, spin-polarised, 5 steps): 2.0 h on 16 vCPUs (AMD EPYC)", "notes_on_the_results": {"notes": ["The constants are rough, as the moments change abruptly under strain."]}}, {"method": "r²SCAN, Reuss's bound at 300 K", "program": "Our DFT code; the learned potential PET-OMat", "structure_from": "r²SCAN", "calculation": "quasi-harmonic phonons", "magnetic_order_of_its_ground_state": "antiferromagnetic", "notes": ["Learned potentials only chose its wavevectors and screened its stability."], "values": {"bulk modulus": 181}, "details": {"bulk modulus": "and 187.1 at 0 K without vibrations"}, "vCPU_hours": 17, "longest_run": "Our DFT code, r²SCAN single point (34 atoms, 48 k-points, spin-polarised): 16 min on 16 vCPUs (Intel Xeon)"}, {"method": "SCAN", "program": "VASP 6.6.1", "structure_from": "SCAN", "calculation": "small strains", "values": {"bulk modulus": 194, "isotropic shear modulus": 136, "isotropic Young's modulus": 331, "isotropic Poisson's ratio": 0.217, "elastic constant C₁₁": 380, "elastic constant C₁₂": 102, "elastic constant C₁₃": 102, "elastic constant C₃₃": 380, "elastic constant C₄₄": 134, "elastic constant C₆₆": 134}}], "hybrid functionals": [{"method": "B3LYP", "program": "our DFT code", "structure_from": "B3LYP", "calculation": "small strains in a hybrid", "magnetic_order_of_its_ground_state": "antiferromagnetic", "caution": "Some of these results are doubtful; see the notes after them.", "values": {"bulk modulus": 171, "isotropic shear modulus": 123, "isotropic Young's modulus": 298, "isotropic Poisson's ratio": 0.209, "elastic constant C₁₁": 336, "elastic constant C₁₂": 88.1, "elastic constant C₁₃": 88.1, "elastic constant C₃₃": 336, "elastic constant C₄₄": 123, "elastic constant C₆₆": 123}, "vCPU_hours": 42, "longest_run": "Our DFT code, B3LYP relaxation in a fixed cell for the elastic constants (34 atoms, 2×2×2 k-mesh, spin-polarised, 5 steps): 85 min on 16 vCPUs (Intel Xeon)", "notes_on_the_results": {"notes": ["Our DFT code strained the relaxed crystal in B3LYP. Its stresses aren't corrected for its coarse k-mesh, since r²SCAN may not hold this insulator's state."]}}, {"method": "HSE06+D3", "program": "our DFT code", "structure_from": "HSE06+D3", "calculation": "small strains in HSE06", "magnetic_order_of_its_ground_state": "antiferromagnetic", "notes": ["Our DFT code strained the relaxed crystal in HSE06+D3. Its stresses aren't corrected for its coarse k-mesh, since r²SCAN may not hold this insulator's state."], "values": {"bulk modulus": 216, "isotropic shear modulus": 138, "isotropic Young's modulus": 342, "isotropic Poisson's ratio": 0.237, "elastic constant C₁₁": 405, "elastic constant C₁₂": 122, "elastic constant C₁₃": 122, "elastic constant C₃₃": 405, "elastic constant C₄₄": 136, "elastic constant C₆₆": 136}, "vCPU_hours": 36, "longest_run": "Our DFT code, HSE06+D3 relaxation in a fixed cell for the elastic constants (34 atoms, 2×2×2 k-mesh, spin-polarised, 7 steps): 80 min on 16 vCPUs (Intel Xeon)"}, {"method": "PBE0", "program": "our DFT code", "structure_from": "PBE0", "calculation": "small strains in a hybrid", "magnetic_order_of_its_ground_state": "antiferromagnetic", "notes": ["Our DFT code strained the relaxed crystal in PBE0. Its stresses aren't corrected for its coarse k-mesh, since we make no such correction for a magnetic insulator."], "values": {"bulk modulus": 201, "isotropic shear modulus": 133, "isotropic Young's modulus": 328, "isotropic Poisson's ratio": 0.228, "elastic constant C₁₁": 381, "elastic constant C₁₂": 111, "elastic constant C₁₃": 111, "elastic constant C₃₃": 381, "elastic constant C₄₄": 132, "elastic constant C₆₆": 132}, "vCPU_hours": 25, "longest_run": "Our DFT code, PBE0 relaxation in a fixed cell for the elastic constants (34 atoms, 2×2×2 k-mesh, spin-polarised, 6 steps): 44 min on 16 vCPUs (AMD EPYC)"}]}, "without_a_value": [{"methods": ["AFQMC on the volume, on r²SCAN in our DFT code"], "why": "Our set-up doesn't run it: As it's set up here, AFQMC walks closed shells at one k-point, so it takes only an insulator without moments, and this crystal isn't one."}, {"methods": ["small strains in HSE06, on HSE06 in our DFT code"], "why": "It ran, and gave no value of this that we count. Its report says: There are no reliable elastic constants in HSE06. A strained cell lies 2.0 meV per atom lower than it would if its stress were linear in the strain, so the stresses give no reliable elastic constants. That can happen where a strain lets an open shell's orbitals or spins settle into another state, or where the crystal is near an instability."}, {"methods": ["small strains in a hybrid, on HSEsol in our DFT code"], "why": "It ran, and gave no value of this that we count. Its report says: There are no reliable elastic constants in HSEsol. A cell's moments in r²SCAN differ between the two k-meshes, so it can't correct for the coarse k-mesh."}, {"methods": ["small strains in a hybrid, on r²SCANh in our DFT code"], "why": "It ran, and gave no value of this that we count. Its report says: There are no reliable elastic constants in r²SCANh. A cell's moments in r²SCAN differ between the two k-meshes, so it can't correct for the coarse k-mesh."}, {"methods": ["small strains in a hybrid, on r²SCAN0 in our DFT code"], "why": "It ran, and gave no value of this that we count. Its report says: There are no reliable elastic constants in r²SCAN0. A cell's moments in r²SCAN differ between the two k-meshes, so it can't correct for the coarse k-mesh."}, {"methods": ["quasi-harmonic phonons in a learned potential (potential: PET-MAD), on r²SCAN in our DFT code"]}, {"methods": ["quasi-harmonic phonons in a learned potential (potential: PET-OMAD), on r²SCAN in our DFT code"]}, {"methods": ["the RPA on the bulk modulus, on r²SCAN in our DFT code"], "why": "Our set-up doesn't run it: As it's set up here, it takes no magnet with little or no gap. In our tests two programs' moduli differed by 10% for Ni and for FePt, and by 20% for Fe. That goes by its ground state in r²SCAN, and not by the real crystal."}, {"methods": ["small strains, on MS2 in VASP"], "why": "It ran, and gave no value of this that we count. Its report says: Stiffness: no result. A strained cell's calculation didn't finish."}]}